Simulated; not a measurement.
{"formula": "LaGeS3", "space_group": "P2_1/c", "property": "large polarons", "method": {"name": "r²SCAN, by Fröhlich's model and Feynman's solution of it, from the band masses, the Born charges and the vibrations at Γ", "program": "dft", "known_error": "In our tests on six simple semiconductors and halides, the electrons' coupling lay within 20% of the value that follows from measurements in five (listed by Devreese, arXiv:cond-mat/0004497) and was half of it in CuCl (whose measured phonon we took from memory), and holes, edges of d or f bands and compounds of Pb, Bi or Po weren't tested."}, "notes": ["Masses are in electron masses, at the polar phonons' energy from each band edge, and α is the Fröhlich coupling. The model leaves out short-range forces, which can trap a carrier whatever its α.", "Here k is in the reciprocal vectors of the cell that is given.", "The remaining notes are on the crystal's structure and ground state.", "The gap in r²SCAN is typically 20 to 30% too narrow, by our tests."], "values": {"electron_frohlich_coupling": 2.36, "electron_polaron_binding_meV": 71, "electron_polaron_mass_m_e": 2.1, "hole_frohlich_coupling": 2.18, "hole_polaron_binding_meV": 65, "hole_polaron_mass_m_e": 1.7, "mean_longitudinal_polar_phonon_meV": 29}, "structure": {"cell": {"a": 6.782, "b": 7.669, "c": 11.247, "beta": 124.44}, "sites": [["La", "4e", 0.2139, 0.1254, 0.2528], ["Ge", "4e", 0.1502, 0.604, 0.0711], ["S", "4e", 0.0697, 0.1801, 0.9298], ["S", "4e", 0.2921, 0.6878, 0.9452], ["S", "4e", 0.4193, 0.0198, 0.777]], "relaxed_in": "r²SCAN", "starting_structure": "a calculated one from the Alexandria database"}, "ground_state": {"method": "r²SCAN", "program": "dft", "energy_above_hull_meV_per_atom": 21, "magnetic_order": "none"}, "notes_on_the_results": {"notes": ["ε∞ is 6.34 and ε₀ is 15.4, and 1/ε∞ − 1/ε₀, as a mean over directions, is 0.0924. The longitudinal polar modes that screen most lie between 15 and 52 meV. One mean stands for them only roughly.", "Electrons, at the zone-boundary point k = (0.5, 0, 0): the conductivity mass is 1.1, and α uses ⟨√m⟩² = 1.4. Summed over the polar modes, α is 2.36, and with a mean phonon of 29 meV the length √(ħ/2mω) is 9.8 Å. The polaron is bound by 71.2 meV, and its mass is 2.1. With the band's anisotropy, the coupling is taken to add to the polaron's mass as α = 2.97 would in a round band. By direction and band, the masses run from about 0.59 to 4.6 or more, so one mass stands for them only roughly.", "Holes, at Γ: the conductivity mass is 1.1, and α uses ⟨√m⟩² = 1.2. Summed over the polar modes, α is 2.18, and with a mean phonon of 29 meV the length √(ħ/2mω) is 10.7 Å. The polaron is bound by 65.2 meV, and its mass is 1.7."]}, "run_times": {"this_property": ["r²SCAN DFPT Γ-point phonons, permittivity and Born charges with their ground state (20 atoms, 36 k-points, further k-points of its own for the field's response): 6 s on one H100 GPU.", "r²SCAN single point with band energies, 2 runs (20 atoms, 24 k-points, bands at 105 k-points): 18 to 25 s each on 16 vCPUs (Intel Xeon).", "Together these used 11 vCPU-minutes and 6 s of an H100."]}}